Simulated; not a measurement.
{"formula": "Rb2InP", "space_group": "Amm2", "property": "orbital make-up of the electronic states", "method": {"name": "r²SCAN+rVV10, with Löwdin's projections of the states", "program": "our DFT code", "known_error": "In our tests on 61 crystals, our DFT code and VASP agreed within 0.05 eV on a centre and 1 point on a share nine times in ten, but another choice of orbitals often changes a share by 10 to 60% of itself, and typically moves a centre by 0.1 eV, or by 0.3 for an early metal's d and 0.7 for a metal's p."}, "notes": ["Our DFT code projects the states on free atoms' orbitals, made orthogonal by Löwdin's method, and our own script averages over energy, so counts and shares are approximate.", "A shell's centre is the mean energy of the middle 80% of its filled states, over all its element's atoms, and its marks are the means around their 10% and 90% points. Its count includes its share of the bonds, so a formally empty shell has one too.", "Energies are from the valence-band top, and states are counted down to −17 eV. A shell may have gaps between its marks, so its centre is a mean and needn't be a level. Weight in a distant band can pull a mark far out, and the centre too.", "The shares of the highest filled and the lowest empty state are means over any states that are degenerate with them. Those within 0.3 eV can differ, since a flatter band nearby can outweigh that state.", "The rest of the states lies in shells that aren't named, such as most elements' outer s, or in no orbital, as between the atoms. Most metals' empty p shells aren't projected on, so their neighbours' counts and shares take in part of that weight.", "These states are calculated without spin–orbit coupling, which would split In 5p and Rb 4p."], "caution": "The crystal's structure or ground state is in some doubt; see the notes after the results.", "values": {"filled_shells": {"Rb 4p": {"electrons_per_atom": 6.0, "centre_eV": -12.35, "lower_mark_eV": -12.7, "upper_mark_eV": -12.1}, "In 5s": {"electrons_per_atom": 1.5, "centre_eV": -4.62, "lower_mark_eV": -8.5, "upper_mark_eV": -1.2}, "In 5p": {"electrons_per_atom": 2.0, "centre_eV": null, "lower_mark_eV": null, "upper_mark_eV": -0.4}, "P 3p": {"electrons_per_atom": 4.2, "centre_eV": -1.63, "lower_mark_eV": -4.3, "upper_mark_eV": -0.4}}, "shares_within_0.3_eV_of_the_valence_band_top_percent": {"P 3p": 47, "In 5p": 27, "In 5s": 8, "the rest": 18}, "shares_within_0.3_eV_of_the_conduction_band_bottom_percent": {"In 5p": 69, "P 3p": 13, "In 5s": 1, "the rest": 17}, "shares_of_the_highest_filled_state_percent": {"P 3p": 51, "In 5p": 24, "In 5s": 14, "the rest": 11}, "shares_of_the_lowest_empty_state_percent": {"In 5p": 85, "In 5s": 1, "P 3p": 1, "the rest": 13}}, "structure": {"cell": {"a": 4.156, "b": 5.397, "c": 13.203}, "sites": [["Rb", "2a", 0, 0, 0], ["Rb", "2b", 0.5, 0, 0.3065], ["In", "2a", 0, 0, 0.6934], ["P", "2b", 0.5, 0, 0.5745]], "relaxed_in": "r²SCAN+rVV10", "starting_structure": "a calculated one from the Alexandria database"}, "ground_state": {"method": "r²SCAN+rVV10", "program": "our DFT code", "energy_above_hull_meV_per_atom": 64, "magnetic_order": "none"}, "notes_on_the_results": {"notes": ["Part of In 5p lies far down, among the s bands, which pull its lower mark down to −9.8 eV, and can pull its centre too, which comes out at −2.26 eV, so neither is given as a value.", "The highest energy at which Rb 4p holds most of the states is −11.99 eV, and the next band begins 2.05 eV above that.", "The remaining notes are on the crystal's structure and ground state.", "In r²SCAN+rVV10, a gap as narrow as this crystal's is often half the real one, or less."]}, "run_times": {"this_property": ["Our DFT code, r²SCAN+rVV10 single point with density of states (4 atoms, 252 k-points, 1,573-point k-mesh for the density of states): 20 s on 16 vCPUs (Intel Xeon)."]}}